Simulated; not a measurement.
{"material": "Fe in Ru", "family": "solutes and basal stacking faults in ruthenium and titanium", "design": {"metal": "Ru", "solute": "Fe"}, "subject": "A solute's effect on the basal stacking fault I₂ of an hcp metal", "method": "The DFT code: r²SCAN with PAW at 420 eV and Gaussian smearing of 0.2 eV, extrapolated to none. Periodic stacks of six basal layers of four atoms, with and without the intrinsic fault I₂, have their atoms relaxed in a fixed cell, on a mesh of 17×17×6 k-points in Ru and 15×15×6 in Ti. A solute's volume comes from the stress in a crystal of 96 atoms, which the learned potential PET-OMat (for Ru) or PET-MAD (for Ti) relaxes first. V, Cr, Mn, Fe and Co are given a starting spin. If that potential finds that a rattle lowers any stack with the solute, all four start from its rattled minima, on a coarser mesh.", "check_against_measurements": {"summary": "No measured slope was found for any hcp metal, so the checks are on others. Five solutes' slopes in Cu and Ag were off by 60% of their size, and the ratio between two pure fcc metals' faults by about 30%. A sixth slope, of Mg in Al (Kritzinger 1967), whose measured change is within its own error, was missed by 36 mJ/m² for each at.%. The one hcp metal with a measured fault, Co, came out with the wrong sign (−75 mJ/m², against 27, Korner 1983), and so isn't offered.", "properties": {"slope of the stacking-fault energy": {"bar": "unchecked", "least_change_taken_as_resolved": "20 mJ/m² per at.%"}}}, "limits": "All is at 0 K. The solute takes the place of a metal atom and lies at random, so it doesn't gather at the fault, and whether it would dissolve or precipitate isn't tested. Each solute has six images of itself two bond lengths away in its layer, with their spins parallel, and the slope is that between 0 and 4.2 at.%. A solute with spin starts from one state in each cell, and no lower one is sought.", "values": [{"property": "volume that one dissolved atom adds", "value": -1.181, "unit": "Å³"}, {"property": "stacking-fault energy of the pure metal", "value": 702.062, "unit": "mJ/m²"}, {"property": "slope of the stacking-fault energy", "value": -18.061, "unit": "mJ/m² per at.%"}], "report": "Ru is hcp here, with a = 2.704 Å, c = 4.262 Å and a bulk modulus of 339 GPa.\nIn the grain, Fe (in place of one Ru, 12 neighbours at 2.64–2.70 Å and the next at 3.78, +2.9 µB) changes the volume by -1.18 Å³, or -9% of one Ru atom's. The learned potential PET-OMat relaxed that cell, and r²SCAN relaxed it further.\nAt 0 K, the intrinsic stacking fault of pure Ru costs 702.1 mJ/m². With Fe as a quarter of the first, second or third layer from the fault, it costs 547.8, 648.1 or 684.5. Their mean, 626.8, stands for a random solution of 4.2 at.%, at that solution's own volume, so each at.% changes the fault's energy by -18.06 mJ/m².\nFe started with a spin, and keeps 2.8 µB with no fault, and 2.9, 2.8 and 2.8 µB with one.", "cells": [{"cell": "clean grain", "k_mesh": [5, 5, 5], "energy_eV": -565507.420461315, "stress_GPa": [[-0.1759, 0.0, -0.0], [0.0, -0.1759, -0.0], [-0.0, -0.0, -0.1115]], "total_site_moment_bohr_magnetons": 0.0, "start_made_by": "the ideal lattice", "start_angstrom": {"symbols": ["Ru", "Ru", "Ru", "Ru", "Ru", "Ru", "Ru", "Ru", "Ru", "Ru", "Ru", "Ru", "Ru", "Ru", "Ru", "Ru", "Ru", "Ru", "Ru", "Ru", "Ru", "Ru", "Ru", "Ru", "Ru", "Ru", "Ru", "Ru", "Ru", "Ru", "Ru", "Ru", "Ru", "Ru", "Ru", "Ru", "Ru", "Ru", "Ru", "Ru", "Ru", "Ru", "Ru", "Ru", "Ru", "Ru", "Ru", "Ru", "Ru", "Ru", "Ru", "Ru", "Ru", "Ru", "Ru", "Ru", "Ru", "Ru", "Ru", "Ru", "Ru", "Ru", "Ru", "Ru", "Ru", "Ru", "Ru", "Ru", "Ru", "Ru", "Ru", "Ru", "Ru", "Ru", "Ru", "Ru", "Ru", "Ru", "Ru", "Ru", "Ru", "Ru", "Ru", "Ru", "Ru", "Ru", "Ru", "Ru", "Ru", "Ru", "Ru", "Ru", "Ru", "Ru", "Ru", "Ru"], "cell": [[10.8148, 0.0, 0.0], [-5.4074, 9.365892, 0.0], [0.0, 0.0, 12.7848]], "positions": [[0.0, 0.0, 0.0], [0.0, 1.560982, 2.1308], [0.0, 0.0, 4.2616], [0.0, 1.560982, 6.3924], [0.0, 0.0, 8.5232], [0.0, 1.560982, 10.654], [-1.35185, 2.341473, 0.0], [-1.35185, 3.902455, 2.1308], [-1.35185, 2.341473, 4.2616], [-1.35185, 3.902455, 6.3924], [-1.35185, 2.341473, 8.5232], [-1.35185, 3.902455, 10.654], [-2.7037, 4.682946, 0.0], [-2.7037, 6.243928, 2.1308], [-2.7037, 4.682946, 4.2616], [-2.7037, 6.243928, 6.3924], [-2.7037, 4.682946, 8.5232], [-2.7037, 6.243928, 10.654], [-4.05555, 7.024419, 0.0], [-4.05555, 8.585401, 2.1308], [-4.05555, 7.024419, 4.2616], [-4.05555, 8.585401, 6.3924], [-4.05555, 7.024419, 8.5232], [-4.05555, 8.585401, 10.654], [2.7037, 0.0, 0.0], [2.7037, 1.560982, 2.1308], [2.7037, 0.0, 4.2616], [2.7037, 1.560982, 6.3924], [2.7037, 0.0, 8.5232], [2.7037, 1.560982, 10.654], [1.35185, 2.341473, 0.0], [1.35185, 3.902455, 2.1308], [1.35185, 2.341473, 4.2616], [1.35185, 3.902455, 6.3924], [1.35185, 2.341473, 8.5232], [1.35185, 3.902455, 10.654], [0.0, 4.682946, 0.0], [0.0, 6.243928, 2.1308], [0.0, 4.682946, 4.2616], [0.0, 6.243928, 6.3924], [0.0, 4.682946, 8.5232], [0.0, 6.243928, 10.654], [-1.35185, 7.024419, 0.0], [-1.35185, 8.585401, 2.1308], [-1.35185, 7.024419, 4.2616], [-1.35185, 8.585401, 6.3924], [-1.35185, 7.024419, 8.5232], [-1.35185, 8.585401, 10.654], [5.4074, 0.0, 0.0], [5.4074, 1.560982, 2.1308], [5.4074, 0.0, 4.2616], [5.4074, 1.560982, 6.3924], [5.4074, 0.0, 8.5232], [5.4074, 1.560982, 10.654], [4.05555, 2.341473, 0.0], [4.05555, 3.902455, 2.1308], [4.05555, 2.341473, 4.2616], [4.05555, 3.902455, 6.3924], [4.05555, 2.341473, 8.5232], [4.05555, 3.902455, 10.654], [2.7037, 4.682946, 0.0], [2.7037, 6.243928, 2.1308], [2.7037, 4.682946, 4.2616], [2.7037, 6.243928, 6.3924], [2.7037, 4.682946, 8.5232], [2.7037, 6.243928, 10.654], [1.35185, 7.024419, 0.0], [1.35185, 8.585401, 2.1308], [1.35185, 7.024419, 4.2616], [1.35185, 8.585401, 6.3924], [1.35185, 7.024419, 8.5232], [1.35185, 8.585401, 10.654], [8.1111, 0.0, 0.0], [8.1111, 1.560982, 2.1308], [8.1111, 0.0, 4.2616], [8.1111, 1.560982, 6.3924], [8.1111, 0.0, 8.5232], [8.1111, 1.560982, 10.654], [6.75925, 2.341473, 0.0], [6.75925, 3.902455, 2.1308], [6.75925, 2.341473, 4.2616], [6.75925, 3.902455, 6.3924], [6.75925, 2.341473, 8.5232], [6.75925, 3.902455, 10.654], [5.4074, 4.682946, 0.0], [5.4074, 6.243928, 2.1308], [5.4074, 4.682946, 4.2616], [5.4074, 6.243928, 6.3924], [5.4074, 4.682946, 8.5232], [5.4074, 6.243928, 10.654], [4.05555, 7.024419, 0.0], [4.05555, 8.585401, 2.1308], [4.05555, 7.024419, 4.2616], [4.05555, 8.585401, 6.3924], [4.05555, 7.024419, 8.5232], [4.05555, 8.585401, 10.654]]}, "relaxed_by_dft_angstrom": {"symbols": ["Ru", "Ru", "Ru", "Ru", "Ru", "Ru", "Ru", "Ru", "Ru", "Ru", "Ru", "Ru", "Ru", "Ru", "Ru", "Ru", "Ru", "Ru", "Ru", "Ru", "Ru", "Ru", "Ru", "Ru", "Ru", "Ru", "Ru", "Ru", "Ru", "Ru", "Ru", "Ru", "Ru", "Ru", "Ru", "Ru", "Ru", "Ru", "Ru", "Ru", "Ru", "Ru", "Ru", "Ru", "Ru", "Ru", "Ru", "Ru", "Ru", "Ru", "Ru", "Ru", "Ru", "Ru", "Ru", "Ru", "Ru", "Ru", "Ru", "Ru", "Ru", "Ru", "Ru", "Ru", "Ru", "Ru", "Ru", "Ru", "Ru", "Ru", "Ru", "Ru", "Ru", "Ru", "Ru", "Ru", "Ru", "Ru", "Ru", "Ru", "Ru", "Ru", "Ru", "Ru", "Ru", "Ru", "Ru", "Ru", "Ru", "Ru", "Ru", "Ru", "Ru", "Ru", "Ru", "Ru"], "cell": [[10.8148, 0.0, 0.0], [-5.4074, 9.365892, 0.0], [0.0, 0.0, 12.7848]], "positions": [[-0.0, -0.0, -0.0], [0.0, 1.560982, 2.1308], [-0.0, -0.0, 4.2616], [0.0, 1.560982, 6.3924], [-0.0, -0.0, 8.5232], [0.0, 1.560982, 10.654], [-1.35185, 2.341473, -0.0], [-1.35185, 3.902455, 2.1308], [-1.35185, 2.341473, 4.2616], [-1.35185, 3.902455, 6.3924], [-1.35185, 2.341473, 8.5232], [-1.35185, 3.902455, 10.654], [-2.7037, 4.682946, -0.0], [-2.7037, 6.243928, 2.1308], [-2.7037, 4.682946, 4.2616], [-2.7037, 6.243928, 6.3924], [-2.7037, 4.682946, 8.5232], [-2.7037, 6.243928, 10.654], [-4.05555, 7.024419, -0.0], [-4.05555, 8.585401, 2.1308], [-4.05555, 7.024419, 4.2616], [-4.05555, 8.585401, 6.3924], [-4.05555, 7.024419, 8.5232], [-4.05555, 8.585401, 10.654], [2.7037, -0.0, -0.0], [2.7037, 1.560982, 2.1308], [2.7037, -0.0, 4.2616], [2.7037, 1.560982, 6.3924], [2.7037, -0.0, 8.5232], [2.7037, 1.560982, 10.654], [1.35185, 2.341473, -0.0], [1.35185, 3.902455, 2.1308], [1.35185, 2.341473, 4.2616], [1.35185, 3.902455, 6.3924], [1.35185, 2.341473, 8.5232], [1.35185, 3.902455, 10.654], [-0.0, 4.682946, -0.0], [0.0, 6.243928, 2.1308], [-0.0, 4.682946, 4.2616], [0.0, 6.243928, 6.3924], [-0.0, 4.682946, 8.5232], [0.0, 6.243928, 10.654], [-1.35185, 7.024419, -0.0], [-1.35185, 8.585401, 2.1308], [-1.35185, 7.024419, 4.2616], [-1.35185, 8.585401, 6.3924], [-1.35185, 7.024419, 8.5232], [-1.35185, 8.585401, 10.654], [5.4074, -0.0, -0.0], [5.4074, 1.560982, 2.1308], [5.4074, -0.0, 4.2616], [5.4074, 1.560982, 6.3924], [5.4074, -0.0, 8.5232], [5.4074, 1.560982, 10.654], [4.05555, 2.341473, -0.0], [4.05555, 3.902455, 2.1308], [4.05555, 2.341473, 4.2616], [4.05555, 3.902455, 6.3924], [4.05555, 2.341473, 8.5232], [4.05555, 3.902455, 10.654], [2.7037, 4.682946, -0.0], [2.7037, 6.243928, 2.1308], [2.7037, 4.682946, 4.2616], [2.7037, 6.243928, 6.3924], [2.7037, 4.682946, 8.5232], [2.7037, 6.243928, 10.654], [1.35185, 7.024419, -0.0], [1.35185, 8.585401, 2.1308], [1.35185, 7.024419, 4.2616], [1.35185, 8.585401, 6.3924], [1.35185, 7.024419, 8.5232], [1.35185, 8.585401, 10.654], [8.1111, -0.0, -0.0], [8.1111, 1.560982, 2.1308], [8.1111, -0.0, 4.2616], [8.1111, 1.560982, 6.3924], [8.1111, -0.0, 8.5232], [8.1111, 1.560982, 10.654], [6.75925, 2.341473, -0.0], [6.75925, 3.902455, 2.1308], [6.75925, 2.341473, 4.2616], [6.75925, 3.902455, 6.3924], [6.75925, 2.341473, 8.5232], [6.75925, 3.902455, 10.654], [5.4074, 4.682946, -0.0], [5.4074, 6.243928, 2.1308], [5.4074, 4.682946, 4.2616], [5.4074, 6.243928, 6.3924], [5.4074, 4.682946, 8.5232], [5.4074, 6.243928, 10.654], [4.05555, 7.024419, -0.0], [4.05555, 8.585401, 2.1308], [4.05555, 7.024419, 4.2616], [4.05555, 8.585401, 6.3924], [4.05555, 7.024419, 8.5232], [4.05555, 8.585401, 10.654]]}}, {"cell": "grain with one Fe", "site": "in place of one Ru, 12 neighbours at 2.64–2.70 Å and the next at 3.78, +2.9 µB", "energy_from_the_grain_eV": 0.0, "dft_version": "0.2.0", "k_mesh": [5, 5, 5], "energy_eV": -564102.168866395, "stress_GPa": [[0.1505, 0.0, -0.0], [0.0, 0.1505, -0.0], [-0.0, -0.0, 0.1629]], "total_site_moment_bohr_magnetons": 2.27, "start_made_by": "relaxation in the learned potential PET-OMat", "start_angstrom": {"symbols": ["Fe", "Ru", "Ru", "Ru", "Ru", "Ru", "Ru", "Ru", "Ru", "Ru", "Ru", "Ru", "Ru", "Ru", "Ru", "Ru", "Ru", "Ru", "Ru", "Ru", "Ru", "Ru", "Ru", "Ru", "Ru", "Ru", "Ru", "Ru", "Ru", "Ru", "Ru", "Ru", "Ru", "Ru", "Ru", "Ru", "Ru", "Ru", "Ru", "Ru", "Ru", "Ru", "Ru", "Ru", "Ru", "Ru", "Ru", "Ru", "Ru", "Ru", "Ru", "Ru", "Ru", "Ru", "Ru", "Ru", "Ru", "Ru", "Ru", "Ru", "Ru", "Ru", "Ru", "Ru", "Ru", "Ru", "Ru", "Ru", "Ru", "Ru", "Ru", "Ru", "Ru", "Ru", "Ru", "Ru", "Ru", "Ru", "Ru", "Ru", "Ru", "Ru", "Ru", "Ru", "Ru", "Ru", "Ru", "Ru", "Ru", "Ru", "Ru", "Ru", "Ru", "Ru", "Ru", "Ru"], "cell": [[10.8148, 0.0, 0.0], [-5.4074, 9.365892, 0.0], [0.0, 0.0, 12.7848]], "positions": [[0.000944, 0.003896, 0.004883], [0.000944, 1.54785, 2.120346], [0.000944, 0.003896, 4.26119], [0.000944, 1.563682, 6.397283], [0.000944, 0.003896, 8.533376], [0.000944, 1.54785, 10.67422], [-1.345426, 2.332931, 0.004883], [-1.350617, 3.905973, 2.133927], [-1.348663, 2.344053, 4.263521], [-1.350725, 3.905742, 6.397283], [-1.348663, 2.344053, 8.531045], [-1.350617, 3.905973, 10.660639], [-2.703258, 4.686553, 0.004883], [-2.702939, 6.248264, 2.133927], [-2.702768, 4.686835, 4.265998], [-2.703193, 6.248286, 6.397283], [-2.702768, 4.686835, 8.528568], [-2.702939, 6.248264, 10.660639], [-4.062638, 7.03928, 0.004883], [-4.069353, 8.597812, 2.120346], [-4.054624, 7.030916, 4.263521], [-4.055642, 8.589896, 6.397283], [-4.054624, 7.030916, 8.531045], [-4.069353, 8.597812, 10.67422], [2.691133, 0.00537, 0.004883], [2.702041, 1.563375, 2.131052], [2.702383, 0.002612, 4.263521], [2.703155, 1.564019, 6.397283], [2.702383, 0.002612, 8.531045], [2.702041, 1.563375, 10.663514], [1.347314, 2.332931, 0.004883], [1.352505, 3.905973, 2.133927], [1.350552, 2.344053, 4.263521], [1.352613, 3.905742, 6.397283], [1.350552, 2.344053, 8.531045], [1.352505, 3.905973, 10.660639], [0.000944, 4.687851, 0.004883], [0.000944, 6.247824, 2.135827], [0.000944, 4.685461, 4.264897], [0.000944, 6.247824, 6.397283], [0.000944, 4.685461, 8.529669], [0.000944, 6.247824, 10.658739], [-1.350032, 7.027811, 0.004883], [-1.351378, 8.589236, 2.133927], [-1.352102, 7.029006, 4.264897], [-1.351524, 8.589445, 6.397283], [-1.352102, 7.029006, 8.529669], [-1.351378, 8.589236, 10.660639], [5.408344, 0.004476, 0.004883], [5.408344, 1.564484, 2.135086], [5.408344, 0.003911, 4.265998], [5.408344, 1.564603, 6.397283], [5.408344, 0.003911, 8.528568], [5.408344, 1.564484, 10.65948], [4.055896, 2.345024, 0.004883], [4.056153, 3.906548, 2.135086], [4.055455, 2.344769, 4.265095], [4.056256, 3.906489, 6.397283], [4.055455, 2.344769, 8.529472], [4.056153, 3.906548, 10.65948], [2.705146, 4.686553, 0.004883], [2.704827, 6.248264, 2.133927], [2.704657, 4.686835, 4.265998], [2.705081, 6.248286, 6.397283], [2.704657, 4.686835, 8.528568], [2.704827, 6.248264, 10.660639], [1.351921, 7.027811, 0.004883], [1.353266, 8.589236, 2.133927], [1.353991, 7.029006, 4.264897], [1.353412, 8.589445, 6.397283], [1.353991, 7.029006, 8.529669], [1.353266, 8.589236, 10.660639], [8.125556, 0.00537, 0.004883], [8.114647, 1.563375, 2.131052], [8.114306, 0.002612, 4.263521], [8.113533, 1.564019, 6.397283], [8.114306, 0.002612, 8.531045], [8.114647, 1.563375, 10.663514], [6.760793, 2.345024, 0.004883], [6.760536, 3.906548, 2.135086], [6.761233, 2.344769, 4.265095], [6.760433, 3.906489, 6.397283], [6.761233, 2.344769, 8.529472], [6.760536, 3.906548, 10.65948], [5.408344, 4.687533, 0.004883], [5.408344, 6.25083, 2.131052], [5.408344, 4.688042, 4.265095], [5.408344, 6.249544, 6.397283], [5.408344, 4.688042, 8.529472], [5.408344, 6.25083, 10.663514], [4.064526, 7.03928, 0.004883], [4.071241, 8.597812, 2.120346], [4.056513, 7.030916, 4.263521], [4.05753, 8.589896, 6.397283], [4.056513, 7.030916, 8.531045], [4.071241, 8.597812, 10.67422]]}, "relaxed_by_dft_angstrom": {"symbols": ["Fe", "Ru", "Ru", "Ru", "Ru", "Ru", "Ru", "Ru", "Ru", "Ru", "Ru", "Ru", "Ru", "Ru", "Ru", "Ru", "Ru", "Ru", "Ru", "Ru", "Ru", "Ru", "Ru", "Ru", "Ru", "Ru", "Ru", "Ru", "Ru", "Ru", "Ru", "Ru", "Ru", "Ru", "Ru", "Ru", "Ru", "Ru", "Ru", "Ru", "Ru", "Ru", "Ru", "Ru", "Ru", "Ru", "Ru", "Ru", "Ru", "Ru", "Ru", "Ru", "Ru", "Ru", "Ru", "Ru", "Ru", "Ru", "Ru", "Ru", "Ru", "Ru", "Ru", "Ru", "Ru", "Ru", "Ru", "Ru", "Ru", "Ru", "Ru", "Ru", "Ru", "Ru", "Ru", "Ru", "Ru", "Ru", "Ru", "Ru", "Ru", "Ru", "Ru", "Ru", "Ru", "Ru", "Ru", "Ru", "Ru", "Ru", "Ru", "Ru", "Ru", "Ru", "Ru", "Ru"], "cell": [[10.8148, 0.0, 0.0], [-5.4074, 9.365892, 0.0], [0.0, 0.0, 12.7848]], "positions": [[0.000944, 0.003896, 0.004883], [0.000944, 1.555512, 2.134957], [0.000944, 0.003896, 4.26278], [0.000944, 1.563691, 6.397283], [0.000944, 0.003896, 8.531786], [0.000944, 1.555512, 10.659609], [-1.354183, 2.343493, 0.004883], [-1.351615, 3.907332, 2.13568], [-1.350528, 2.344538, 4.265782], [-1.351338, 3.905751, 6.397283], [-1.350528, 2.344538, 8.528784], [-1.351615, 3.907332, 10.658886], [-2.703071, 4.68666, 0.004883], [-2.702261, 6.24672, 2.13568], [-2.703114, 4.686636, 4.267455], [-2.703492, 6.24775, 6.397283], [-2.703114, 4.686636, 8.527112], [-2.702261, 6.24672, 10.658886], [-4.057869, 7.026416, 0.004883], [-4.062717, 8.59398, 2.134957], [-4.055137, 7.029059, 4.265782], [-4.055634, 8.589891, 6.397283], [-4.055137, 7.029059, 8.528784], [-4.062717, 8.59398, 10.659609], [2.704658, 0.007672, 0.004883], [2.703539, 1.56424, 2.13199], [2.703735, 0.003984, 4.265782], [2.703161, 1.564022, 6.397283], [2.703735, 0.003984, 8.528784], [2.703539, 1.56424, 10.662576], [1.356071, 2.343493, 0.004883], [1.353503, 3.907332, 2.13568], [1.352416, 2.344538, 4.265782], [1.353226, 3.905751, 6.397283], [1.352416, 2.344538, 8.528784], [1.353503, 3.907332, 10.658886], [0.000944, 4.687891, 0.004883], [0.000944, 6.247824, 2.137003], [0.000944, 4.686764, 4.266492], [0.000944, 6.247824, 6.397283], [0.000944, 4.686764, 8.528074], [0.000944, 6.247824, 10.657564], [-1.349998, 7.027791, 0.004883], [-1.349702, 8.589421, 2.13568], [-1.350974, 7.028355, 4.266492], [-1.351209, 8.589972, 6.397283], [-1.350974, 7.028355, 8.528074], [-1.349702, 8.589421, 10.658886], [5.408344, 0.004261, 0.004883], [5.408344, 1.564749, 2.137671], [5.408344, 0.00431, 4.267455], [5.408344, 1.565255, 6.397283], [5.408344, 0.00431, 8.527112], [5.408344, 1.564749, 10.656895], [4.055985, 2.345075, 0.004883], [4.056382, 3.906416, 2.137671], [4.054947, 2.344476, 4.265359], [4.056821, 3.906163, 6.397283], [4.054947, 2.344476, 8.529207], [4.056382, 3.906416, 10.656895], [2.70496, 4.68666, 0.004883], [2.704149, 6.24672, 2.13568], [2.705002, 4.686636, 4.267455], [2.70538, 6.24775, 6.397283], [2.705002, 4.686636, 8.527112], [2.704149, 6.24672, 10.658886], [1.351886, 7.027791, 0.004883], [1.35159, 8.589421, 2.13568], [1.352862, 7.028355, 4.266492], [1.353098, 8.589972, 6.397283], [1.352862, 7.028355, 8.528074], [1.35159, 8.589421, 10.658886], [8.112031, 0.007672, 0.004883], [8.113149, 1.56424, 2.13199], [8.112953, 0.003984, 4.265782], [8.113527, 1.564022, 6.397283], [8.112953, 0.003984, 8.528784], [8.113149, 1.56424, 10.662576], [6.760704, 2.345075, 0.004883], [6.760306, 3.906416, 2.137671], [6.761741, 2.344476, 4.265359], [6.759868, 3.906163, 6.397283], [6.761741, 2.344476, 8.529207], [6.760306, 3.906416, 10.656895], [5.408344, 4.687431, 0.004883], [5.408344, 6.249101, 2.13199], [5.408344, 4.688629, 4.265359], [5.408344, 6.249537, 6.397283], [5.408344, 4.688629, 8.529207], [5.408344, 6.249101, 10.662576], [4.059758, 7.026416, 0.004883], [4.064605, 8.59398, 2.134957], [4.057025, 7.029059, 4.265782], [4.057523, 8.589891, 6.397283], [4.057025, 7.029059, 8.528784], [4.064605, 8.59398, 10.659609]]}}, {"cell": "close-packed stack, pure, with no fault", "k_mesh": [17, 17, 6], "energy_eV": -141376.86864928063, "stress_GPa": [[-0.0061, -0.0, -0.0], [-0.0, -0.0061, 0.0], [-0.0, 0.0, -0.0593]], "total_site_moment_bohr_magnetons": 0.0, "start_made_by": "the ideal lattice", "start_angstrom": {"symbols": ["Ru", "Ru", "Ru", "Ru", "Ru", "Ru", "Ru", "Ru", "Ru", "Ru", "Ru", "Ru", "Ru", "Ru", "Ru", "Ru", "Ru", "Ru", "Ru", "Ru", "Ru", "Ru", "Ru", "Ru"], "cell": [[5.408, 0.0, 0.0], [2.704, 4.683465, 0.0], [0.0, 0.0, 12.786]], "positions": [[0.0, 0.0, 0.0], [6.76, 3.902888, 2.131], [1.352, 2.341733, 0.0], [5.408, 1.561155, 2.131], [2.704, 0.0, 0.0], [4.056, 3.902888, 2.131], [4.056, 2.341733, 0.0], [2.704, 1.561155, 2.131], [0.0, 0.0, 4.262], [6.76, 3.902888, 6.393], [1.352, 2.341733, 4.262], [5.408, 1.561155, 6.393], [2.704, 0.0, 4.262], [4.056, 3.902888, 6.393], [4.056, 2.341733, 4.262], [2.704, 1.561155, 6.393], [0.0, 0.0, 8.524], [6.76, 3.902888, 10.655], [1.352, 2.341733, 8.524], [5.408, 1.561155, 10.655], [2.704, 0.0, 8.524], [4.056, 3.902888, 10.655], [4.056, 2.341733, 8.524], [2.704, 1.561155, 10.655]]}, "relaxed_by_dft_angstrom": {"symbols": ["Ru", "Ru", "Ru", "Ru", "Ru", "Ru", "Ru", "Ru", "Ru", "Ru", "Ru", "Ru", "Ru", "Ru", "Ru", "Ru", "Ru", "Ru", "Ru", "Ru", "Ru", "Ru", "Ru", "Ru"], "cell": [[5.408, 0.0, 0.0], [2.704, 4.683465, 0.0], [0.0, 0.0, 12.786]], "positions": [[-0.0, 0.0, -0.0], [6.76, 3.902888, 2.131], [1.352, 2.341733, -0.0], [5.408, 1.561155, 2.131], [2.704, 0.0, -0.0], [4.056, 3.902888, 2.131], [4.056, 2.341733, -0.0], [2.704, 1.561155, 2.131], [-0.0, 0.0, 4.262], [6.76, 3.902888, 6.393], [1.352, 2.341733, 4.262], [5.408, 1.561155, 6.393], [2.704, 0.0, 4.262], [4.056, 3.902888, 6.393], [4.056, 2.341733, 4.262], [2.704, 1.561155, 6.393], [-0.0, 0.0, 8.524], [6.76, 3.902888, 10.655], [1.352, 2.341733, 8.524], [5.408, 1.561155, 10.655], [2.704, 0.0, 8.524], [4.056, 3.902888, 10.655], [4.056, 2.341733, 8.524], [2.704, 1.561155, 10.655]]}}, {"cell": "close-packed stack, pure, with a fault", "k_mesh": [17, 17, 6], "energy_eV": -141375.7587891387, "stress_GPa": [[0.8181, -0.0008, 0.0001], [-0.0008, 0.8171, -0.0001], [0.0001, -0.0001, -4.6224]], "total_site_moment_bohr_magnetons": 0.0, "start_made_by": "the ideal lattice", "start_angstrom": {"symbols": ["Ru", "Ru", "Ru", "Ru", "Ru", "Ru", "Ru", "Ru", "Ru", "Ru", "Ru", "Ru", "Ru", "Ru", "Ru", "Ru", "Ru", "Ru", "Ru", "Ru", "Ru", "Ru", "Ru", "Ru"], "cell": [[5.408, 0.0, 0.0], [2.704, 4.683465, 0.0], [-1.352, 0.780578, 12.786]], "positions": [[0.0, 0.0, 0.0], [6.76, 3.902888, 2.131], [1.352, 2.341733, 0.0], [5.408, 1.561155, 2.131], [2.704, 0.0, 0.0], [4.056, 3.902888, 2.131], [4.056, 2.341733, 0.0], [2.704, 1.561155, 2.131], [2.704, 4.683465, 4.262], [1.352, 3.902888, 6.393], [1.352, 2.341733, 4.262], [0.0, 1.561155, 6.393], [5.408, 4.683465, 4.262], [4.056, 3.902888, 6.393], [4.056, 2.341733, 4.262], [2.704, 1.561155, 6.393], [2.704, 4.683465, 8.524], [1.352, 3.902888, 10.655], [1.352, 2.341733, 8.524], [0.0, 1.561155, 10.655], [5.408, 4.683465, 8.524], [4.056, 3.902888, 10.655], [4.056, 2.341733, 8.524], [2.704, 1.561155, 10.655]]}, "relaxed_by_dft_angstrom": {"symbols": ["Ru", "Ru", "Ru", "Ru", "Ru", "Ru", "Ru", "Ru", "Ru", "Ru", "Ru", "Ru", "Ru", "Ru", "Ru", "Ru", "Ru", "Ru", "Ru", "Ru", "Ru", "Ru", "Ru", "Ru"], "cell": [[5.408, 0.0, 0.0], [2.704, 4.683465, 0.0], [-1.352, 0.780578, 12.786]], "positions": [[3.4e-05, -2e-05, 0.042559], [6.760016, 3.902878, 2.158645], [1.352034, 2.341713, 0.042559], [5.408016, 1.561146, 2.158645], [2.704034, -2e-05, 0.042559], [4.056016, 3.902878, 2.158645], [4.056034, 2.341713, 0.042559], [2.704016, 1.561146, 2.158645], [2.704011, 4.683459, 4.260442], [1.351989, 3.902894, 6.394558], [1.352011, 2.341726, 4.260442], [-1.1e-05, 1.561162, 6.394558], [5.408011, 4.683459, 4.260442], [4.055989, 3.902894, 6.394558], [4.056011, 2.341726, 4.260442], [2.703989, 1.561162, 6.394558], [2.703984, 4.683475, 8.496355], [1.351966, 3.902908, 10.612441], [1.351984, 2.341742, 8.496355], [-3.4e-05, 1.561175, 10.612441], [5.407984, 4.683475, 8.496355], [4.055966, 3.902908, 10.612441], [4.055984, 2.341742, 8.496355], [2.703966, 1.561175, 10.612441]]}}, {"cell": "close-packed stack, one Fe, with no fault", "dft_version": "0.2.0", "k_mesh": [17, 17, 6], "energy_eV": -139971.55872753772, "stress_GPa": [[-0.129, -0.0, -0.0], [-0.0, -0.129, -0.0], [-0.0, -0.0, -0.4376]], "total_site_moment_bohr_magnetons": 1.72, "start_made_by": "the ideal lattice", "start_angstrom": {"symbols": ["Fe", "Ru", "Ru", "Ru", "Ru", "Ru", "Ru", "Ru", "Ru", "Ru", "Ru", "Ru", "Ru", "Ru", "Ru", "Ru", "Ru", "Ru", "Ru", "Ru", "Ru", "Ru", "Ru", "Ru"], "cell": [[5.4, 0.0, 0.0], [2.7, 4.676537, 0.0], [0.0, 0.0, 12.768]], "positions": [[0.0, 0.0, 0.0], [6.75, 3.897114, 2.128], [1.35, 2.338269, 0.0], [5.4, 1.558846, 2.128], [2.7, 0.0, 0.0], [4.05, 3.897114, 2.128], [4.05, 2.338269, 0.0], [2.7, 1.558846, 2.128], [0.0, 0.0, 4.256], [6.75, 3.897114, 6.384], [1.35, 2.338269, 4.256], [5.4, 1.558846, 6.384], [2.7, 0.0, 4.256], [4.05, 3.897114, 6.384], [4.05, 2.338269, 4.256], [2.7, 1.558846, 6.384], [0.0, 0.0, 8.512], [6.75, 3.897114, 10.64], [1.35, 2.338269, 8.512], [5.4, 1.558846, 10.64], [2.7, 0.0, 8.512], [4.05, 3.897114, 10.64], [4.05, 2.338269, 8.512], [2.7, 1.558846, 10.64]]}, "relaxed_by_dft_angstrom": {"symbols": ["Fe", "Ru", "Ru", "Ru", "Ru", "Ru", "Ru", "Ru", "Ru", "Ru", "Ru", "Ru", "Ru", "Ru", "Ru", "Ru", "Ru", "Ru", "Ru", "Ru", "Ru", "Ru", "Ru", "Ru"], "cell": [[5.4, 0.0, 0.0], [2.7, 4.676537, 0.0], [0.0, 0.0, 12.768]], "positions": [[-0.0, 0.0, -0.0], [6.761271, 3.903622, 2.12531], [1.357379, 2.334008, -0.0], [5.4, 1.545831, 2.12531], [2.7, 0.008521, -0.0], [4.038729, 3.903622, 2.12531], [4.042621, 2.334008, -0.0], [2.7, 1.558846, 2.119091], [-0.0, 0.0, 4.253065], [6.750467, 3.897384, 6.384], [1.350455, 2.338006, 4.250583], [5.4, 1.558306, 6.384], [2.7, 0.000525, 4.250583], [4.049533, 3.897384, 6.384], [4.049545, 2.338006, 4.250583], [2.7, 1.558846, 6.384], [-0.0, 0.0, 8.514935], [6.761271, 3.903622, 10.64269], [1.350455, 2.338006, 8.517417], [5.4, 1.545831, 10.64269], [2.7, 0.000525, 8.517417], [4.038729, 3.903622, 10.64269], [4.049545, 2.338006, 8.517417], [2.7, 1.558846, 10.648909]]}}, {"cell": "close-packed stack, one Fe in layer 1 from a fault", "dft_version": "0.2.0", "k_mesh": [17, 17, 6], "energy_eV": -139970.6953063087, "stress_GPa": [[0.3342, 0.0057, 0.0112], [0.0057, 0.3409, -0.0065], [0.0112, -0.0065, -4.7299]], "total_site_moment_bohr_magnetons": 2.11, "start_made_by": "the ideal lattice", "start_angstrom": {"symbols": ["Fe", "Ru", "Ru", "Ru", "Ru", "Ru", "Ru", "Ru", "Ru", "Ru", "Ru", "Ru", "Ru", "Ru", "Ru", "Ru", "Ru", "Ru", "Ru", "Ru", "Ru", "Ru", "Ru", "Ru"], "cell": [[5.4, 0.0, 0.0], [2.7, 4.676537, 0.0], [-1.35, 0.779423, 12.768]], "positions": [[0.0, 0.0, 0.0], [6.75, 3.897114, 2.128], [1.35, 2.338269, 0.0], [5.4, 1.558846, 2.128], [2.7, 0.0, 0.0], [4.05, 3.897114, 2.128], [4.05, 2.338269, 0.0], [2.7, 1.558846, 2.128], [2.7, 4.676537, 4.256], [1.35, 3.897114, 6.384], [1.35, 2.338269, 4.256], [0.0, 1.558846, 6.384], [5.4, 4.676537, 4.256], [4.05, 3.897114, 6.384], [4.05, 2.338269, 4.256], [2.7, 1.558846, 6.384], [2.7, 4.676537, 8.512], [1.35, 3.897114, 10.64], [1.35, 2.338269, 8.512], [-0.0, 1.558846, 10.64], [5.4, 4.676537, 8.512], [4.05, 3.897114, 10.64], [4.05, 2.338269, 8.512], [2.7, 1.558846, 10.64]]}, "relaxed_by_dft_angstrom": {"symbols": ["Fe", "Ru", "Ru", "Ru", "Ru", "Ru", "Ru", "Ru", "Ru", "Ru", "Ru", "Ru", "Ru", "Ru", "Ru", "Ru", "Ru", "Ru", "Ru", "Ru", "Ru", "Ru", "Ru", "Ru"], "cell": [[5.4, 0.0, 0.0], [2.7, 4.676537, 0.0], [-1.35, 0.779423, 12.768]], "positions": [[0.002132, -0.001231, 0.024693], [6.762934, 3.905092, 2.152465], [1.342042, 2.342863, 0.038509], [5.399558, 1.543656, 2.152465], [2.698086, -0.009181, 0.037978], [4.037222, 3.904492, 2.154147], [4.056994, 2.344516, 0.037978], [2.699881, 1.558914, 2.140761], [2.700959, 4.675984, 4.250359], [1.351015, 3.898473, 6.388819], [1.349046, 2.338819, 4.257745], [-0.000669, 1.557287, 6.388819], [5.399177, 4.674505, 4.253916], [4.049157, 3.897601, 6.393669], [4.051348, 2.339997, 4.253916], [2.701277, 1.558109, 6.371753], [2.698454, 4.67743, 8.481363], [1.346901, 3.883136, 10.604926], [1.351115, 2.337625, 8.502084], [0.010556, 1.568518, 10.604926], [5.401787, 4.678928, 8.487756], [4.054329, 3.894615, 10.612832], [4.048823, 2.335526, 8.487756], [2.687874, 1.565847, 10.600365]]}}, {"cell": "close-packed stack, one Fe in layer 2 from a fault", "dft_version": "0.2.0", "k_mesh": [17, 17, 6], "energy_eV": -139970.5371495755, "stress_GPa": [[0.7326, 0.0101, 0.0209], [0.0101, 0.7443, -0.012], [0.0209, -0.012, -4.7738]], "total_site_moment_bohr_magnetons": 2.33, "start_made_by": "the ideal lattice", "start_angstrom": {"symbols": ["Ru", "Fe", "Ru", "Ru", "Ru", "Ru", "Ru", "Ru", "Ru", "Ru", "Ru", "Ru", "Ru", "Ru", "Ru", "Ru", "Ru", "Ru", "Ru", "Ru", "Ru", "Ru", "Ru", "Ru"], "cell": [[5.4, 0.0, 0.0], [2.7, 4.676537, 0.0], [-1.35, 0.779423, 12.768]], "positions": [[0.0, 0.0, 0.0], [6.75, 3.897114, 2.128], [1.35, 2.338269, 0.0], [5.4, 1.558846, 2.128], [2.7, 0.0, 0.0], [4.05, 3.897114, 2.128], [4.05, 2.338269, 0.0], [2.7, 1.558846, 2.128], [2.7, 4.676537, 4.256], [1.35, 3.897114, 6.384], [1.35, 2.338269, 4.256], [0.0, 1.558846, 6.384], [5.4, 4.676537, 4.256], [4.05, 3.897114, 6.384], [4.05, 2.338269, 4.256], [2.7, 1.558846, 6.384], [2.7, 4.676537, 8.512], [1.35, 3.897114, 10.64], [1.35, 2.338269, 8.512], [-0.0, 1.558846, 10.64], [5.4, 4.676537, 8.512], [4.05, 3.897114, 10.64], [4.05, 2.338269, 8.512], [2.7, 1.558846, 10.64]]}, "relaxed_by_dft_angstrom": {"symbols": ["Ru", "Fe", "Ru", "Ru", "Ru", "Ru", "Ru", "Ru", "Ru", "Ru", "Ru", "Ru", "Ru", "Ru", "Ru", "Ru", "Ru", "Ru", "Ru", "Ru", "Ru", "Ru", "Ru", "Ru"], "cell": [[5.4, 0.0, 0.0], [2.7, 4.676537, 0.0], [-1.35, 0.779423, 12.768]], "positions": [[-0.002216, 0.00293, 0.03923], [6.749331, 3.8975, 2.145623], [1.346355, 2.338723, 0.03923], [5.393288, 1.562721, 2.155275], [2.700725, -0.000418, 0.037822], [4.050438, 3.890033, 2.154143], [4.054638, 2.335591, 0.051162], [2.706351, 1.562007, 2.154143], [2.688647, 4.669628, 4.254005], [1.350324, 3.896927, 6.372246], [1.350307, 2.351555, 4.254005], [-0.000896, 1.559363, 6.385626], [5.411024, 4.670172, 4.261509], [4.049641, 3.896099, 6.382804], [4.050092, 2.338215, 4.246925], [2.7007, 1.559664, 6.382804], [2.699524, 4.677442, 8.485074], [1.343905, 3.900633, 10.588092], [1.348979, 2.338229, 8.485074], [0.002039, 1.557669, 10.645582], [5.40116, 4.675868, 8.487838], [4.05612, 3.902488, 10.599374], [4.051117, 2.337624, 8.473038], [2.698407, 1.550859, 10.599374]]}}, {"cell": "close-packed stack, one Fe in layer 3 from a fault", "dft_version": "0.2.0", "k_mesh": [17, 17, 6], "energy_eV": -139970.47983314167, "stress_GPa": [[0.6895, 0.0137, 0.0025], [0.0137, 0.7053, -0.0015], [0.0025, -0.0015, -4.6919]], "total_site_moment_bohr_magnetons": 1.87, "start_made_by": "the ideal lattice", "start_angstrom": {"symbols": ["Ru", "Ru", "Ru", "Ru", "Ru", "Ru", "Ru", "Ru", "Fe", "Ru", "Ru", "Ru", "Ru", "Ru", "Ru", "Ru", "Ru", "Ru", "Ru", "Ru", "Ru", "Ru", "Ru", "Ru"], "cell": [[5.4, 0.0, 0.0], [2.7, 4.676537, 0.0], [-1.35, 0.779423, 12.768]], "positions": [[0.0, 0.0, 0.0], [6.75, 3.897114, 2.128], [1.35, 2.338269, 0.0], [5.4, 1.558846, 2.128], [2.7, 0.0, 0.0], [4.05, 3.897114, 2.128], [4.05, 2.338269, 0.0], [2.7, 1.558846, 2.128], [2.7, 4.676537, 4.256], [1.35, 3.897114, 6.384], [1.35, 2.338269, 4.256], [0.0, 1.558846, 6.384], [5.4, 4.676537, 4.256], [4.05, 3.897114, 6.384], [4.05, 2.338269, 4.256], [2.7, 1.558846, 6.384], [2.7, 4.676537, 8.512], [1.35, 3.897114, 10.64], [1.35, 2.338269, 8.512], [-0.0, 1.558846, 10.64], [5.4, 4.676537, 8.512], [4.05, 3.897114, 10.64], [4.05, 2.338269, 8.512], [2.7, 1.558846, 10.64]]}, "relaxed_by_dft_angstrom": {"symbols": ["Ru", "Ru", "Ru", "Ru", "Ru", "Ru", "Ru", "Ru", "Fe", "Ru", "Ru", "Ru", "Ru", "Ru", "Ru", "Ru", "Ru", "Ru", "Ru", "Ru", "Ru", "Ru", "Ru", "Ru"], "cell": [[5.4, 0.0, 0.0], [2.7, 4.676537, 0.0], [-1.35, 0.779423, 12.768]], "positions": [[0.002105, -0.001215, 0.048607], [6.763279, 3.906659, 2.162819], [1.340325, 2.343855, 0.047319], [5.398373, 1.542574, 2.162819], [2.697567, -0.012832, 0.045661], [4.035928, 3.905239, 2.160562], [4.059897, 2.346792, 0.045661], [2.700703, 1.55844, 2.165143], [2.701278, 4.675799, 4.248317], [1.362697, 3.905439, 6.380503], [1.357138, 2.334148, 4.255511], [-0.000861, 1.543688, 6.380503], [5.399276, 4.684699, 4.255401], [4.037598, 3.904274, 6.381636], [4.04257, 2.334815, 4.255401], [2.700969, 1.558286, 6.378527], [2.699642, 4.676744, 8.48204], [1.347394, 3.887621, 10.600315], [1.349863, 2.338348, 8.477365], [0.006919, 1.565849, 10.600315], [5.40062, 4.676458, 8.478483], [4.052148, 3.895875, 10.604917], [4.050379, 2.337772, 8.478483], [2.694194, 1.562198, 10.583691]]}}], "run_times": ["r²SCAN lattice constants in the DFT code (2 atoms): 54 s on 16 vCPUs (Intel Xeon).", "r²SCAN equation of state in the DFT code (2 atoms): 19 s on 16 vCPUs (AMD EPYC).", "vibrations with the learned potential PET-OMat (96 atoms): 56 s on 16 vCPUs (AMD EPYC).", "search for sites, and vibrations, with the learned potential PET-OMat (96 atoms): 64 s on 16 vCPUs (Intel Xeon).", "r²SCAN relaxation, 3 runs (24 to 96 atoms): 39 to 223 s each on 16 vCPUs (AMD EPYC, Intel Xeon).", "r²SCAN relaxation, 5 runs (24 to 96 atoms): 171 to 819 s each on 60 vCPUs (AMD EPYC, Intel Xeon).", "search for states of lower symmetry with the learned potential PET-OMat (24 atoms): 20 s on 16 vCPUs (Intel Xeon)."]}